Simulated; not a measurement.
{"formula": "Ga2V3O8", "space_group": "Cmce", "property": "relaxed structure and formation energy", "method": {"name": "r²SCAN", "program": "dft", "known_error": "On oxides and halides in our tests, it missed measured formation enthalpies by 0.07 eV per atom and volumes by 1% on average. Its competing phases and elements may have used any of our builds. Put on one zero, their energies agreed within 0.13 meV per atom in nine of ten, but about one magnetic run in fifty ended in another state."}, "notes": ["A learned potential took the relaxation's first steps, and DFT finished it. No distortion of lower symmetry was looked for, except any that an order of spins or orbitals brings, so the crystal may be unstable against one.", "The hull is built from a list of measured and predicted phases of these elements, in the same method. Most of those were relaxed by a learned potential and then loosely by DFT, which in a few left the potential's cell as it was.", "In our tests the cohesive energies of 22 transition metals missed by 0.4 eV per atom on average, and a compound carries its elements' errors in proportion.", "A label such as V1 counts that element's sites, in the structure's order.", "The formation energy is relative to α-Ga, bcc V and O₂ molecules.", "Our list of phases has no other structure of this formula, so none was compared.", "Without a U, r²SCAN can turn an insulating oxide or halide with moments into a metal.", "r²SCAN can give a metal moments that are too large, or that the real one lacks, and can choose the wrong order."], "caution": "Some of these results are doubtful; see the notes after them.", "structure": {"cell": {"a": 5.832, "b": 11.561, "c": 8.217}, "sites": [["Ga", "8f", 0, 0.1254, 0.3836], ["V", "4a", 0, 0, 0], ["V", "8e", 0.25, 0.3676, 0.25], ["O", "8f", 0, 0.0046, 0.7561], ["O", "8f", 0, 0.2448, 0.7569], ["O", "16g", 0.2451, 0.1149, 0.9841]], "relaxed_in": "r²SCAN", "before_relaxation": {"source": "a calculated one from the Alexandria database", "space_group": "Cmce", "cell": {"a": 6.057, "b": 11.58, "c": 8.358}, "sites": [["Ga", "8f", 0, 0.1206, 0.3882], ["V", "4a", 0, 0, 0], ["V", "8e", 0.25, 0.3627, 0.25], ["O", "8f", 0, 0.01, 0.7533], ["O", "8f", 0, 0.2466, 0.762], ["O", "16g", 0.2481, 0.1166, 0.9824]]}}, "values": {"formation_energy_eV_per_atom": -2.41, "energy_above_hull_meV_per_atom": 37, "cohesive_energy_eV_per_atom": 5.67, "band_gap_eV": 0.0, "states_at_fermi_level_per_eV_per_atom": 0.17, "unenhanced_sommerfeld_coefficient_mJ_per_K2_per_mol_of_atoms": 0.39, "density_g_per_cm3": 5.04, "volume_Å3_per_atom": 10.65, "magnetic_order": "antiferromagnetic", "kind_of_order_is_decided_in_this_method": true, "net_moment_μB_per_formula_unit": 0.0, "dimensions_of_bonding": 3, "is_polar": false, "nearest_neighbours_Å": {"Ga–O": 1.83, "V–O": 1.93}, "neighbours": {"Ga": "4 O (1 at 1.83, 2 at 1.85 and 1 at 1.89 Å) [GaO₄ tetrahedron]", "V1": "6 O (4 at 1.96 and 2 at 2.01 Å) [VO₆ octahedron, angles 85 to 95°]", "V2": "6 O (2 at 1.93, 2 at 1.95 and 2 at 2.08 Å) [VO₆ octahedron, angles 84 to 97°]", "O1": "1 Ga at 1.89 Å and 3 V (1 at 2.01 and 2 at 2.08 Å)", "O2": "1 Ga at 1.83 Å and 2 V at 1.95 Å", "O3": "1 Ga at 1.85 Å and 2 V at 1.93 and 1.96 Å"}, "shortest_distances_of_other_pairs_Å": {"V–V": 2.92, "Ga–V": 3.34, "Ga–Ga": 3.47}, "lowest_mixture_of_other_formulas": [{"formula": "V3O5", "space_group": "C2/c", "share_of_atoms": 0.615, "formation_energy_eV_per_atom": -2.672, "structure_is_from": "the Materials Project"}, {"formula": "Ga2O3", "space_group": "C2/m", "share_of_atoms": 0.385, "formation_energy_eV_per_atom": -2.087, "structure_is_from": "the Materials Project"}], "energy_above_that_mixture_meV_per_atom": 37}, "notes_on_the_results": {"notes": ["The states at the Fermi level are averaged over about 0.1 eV. Its bands overlap so little that this average may be what gives it most of them, so they and the Sommerfeld coefficient are only rough.", "In r²SCAN+U the crystal comes out ferrimagnetic instead.", "Through its 4 O, Ga shares corners with 9 V. Through its 6 O, each V shares edges with 4 V, and corners with 6 Ga.", "In its magnetic order, a distortion strains the crystal by up to 0.3% and shifts atoms by up to 0.07 Å, which is averaged out in the structure that is given. Before that averaging, V2 has 6 O at 1.92 to 2.09 Å.", "Any gap is under 0.05 eV, as the valence and conduction bands touch or nearly do."]}, "run_times": {"relaxation_and_ground_state": ["The learned potential PET-OMat, first guess at the structure, which DFT may not use (26 atoms): 12 s on 4 vCPUs (AMD EPYC).", "r²SCAN single point (26 atoms, 45 k-points, spin-polarised): 31 s on 4 vCPUs (Intel Xeon 6975P-C).", "r²SCAN single point, 3 runs (spin-polarised): from 33 s to 2.3 min (both of those: 26 atoms, 400 k-points) on 16 vCPUs, summing to 4.0 min.", "r²SCAN relaxation, 3 runs (spin-polarised): from 24 s (26 atoms, 160 k-points, 6 steps) to 85 s (52 atoms, 80 k-points, 9 steps) on 16 vCPUs (AMD EPYC), summing to 2.8 min.", "r²SCAN relaxation (26 atoms, 160 k-points, spin-polarised, 6 steps): 2.1 min on 4 vCPUs (Intel Xeon Platinum 8375C).", "r²SCAN single point (26 atoms, 96 k-points, light settings): 15 s on 4 vCPUs (AMD EPYC).", "r²SCAN single point, 24 runs (spin-polarised): from 12 s (26 atoms, 96 k-points, light settings) to 89 s (26 atoms, 400 k-points) on 16 vCPUs (AMD EPYC), summing to 12 min.", "r²SCAN relaxation, 4 runs (spin-polarised): from 57 s (52 atoms, 80 k-points, 6 steps) to 1.7 min (26 atoms, 160 k-points, 8 steps) on 16 vCPUs (AMD EPYC), summing to 5.1 min.", "r²SCAN single point with band energies, 2 runs (26 atoms, 400 k-points, spin-polarised): 83 s (bands at 52 k-points) and 2.2 min (bands at 442 k-points) on 16 vCPUs (AMD EPYC).", "Together these used 7.5 vCPU-hours."]}}